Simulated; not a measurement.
{"formula": "MnCo3Si4", "space_group": "R3", "property": "orbital make-up of the electronic states", "method": {"name": "r²SCAN, with Löwdin's projections of the states", "program": "our DFT code", "known_error": "In our tests on 61 crystals, our DFT code and VASP agreed within 0.05 eV on a centre and 1 point on a share nine times in ten, but another choice of orbitals often changes a share by 10 to 60% of itself, and typically moves a centre by 0.1 eV, or by 0.3 for an early metal's d and 0.7 for a metal's p."}, "notes": ["Our DFT code projects the states on free atoms' orbitals, made orthogonal by Löwdin's method, and our own script averages over energy, so counts and shares are approximate.", "A shell's centre is the mean energy of the middle 80% of its filled states, over all its element's atoms, and its marks are the means around their 10% and 90% points. Its count includes its share of the bonds, so a formally empty shell has one too.", "Energies are from the Fermi level, and states are counted down to −12 eV, or −17 for Si 3p. A shell may have gaps between its marks, so its centre is a mean and needn't be a level. Weight in a distant band can pull a mark far out, and the centre too.", "Densities of states are of both spins, and are converged to about 5%, except beside narrow peaks and in dips. Those at the Fermi level are averaged over about 0.1 eV, so beside a steep edge they take in its tail.", "The rest of the states lies in shells that aren't named, such as most elements' outer s, or in no orbital, as between the atoms. Most metals' empty p shells aren't projected on, so their neighbours' counts and shares take in part of that weight.", "The remaining notes are on the crystal's structure and ground state.", "r²SCAN puts the magnetic metals Cr, Fe and Co too low in energy beside many of their compounds, so one that has been made can seem unstable, most of all where that element is among its competing phases.", "r²SCAN can give a metal moments that are too large, or that the real one lacks, and can choose the wrong order."], "values": {"filled_shells": {"Mn 3d": {"electrons_per_atom": 6.3, "centre_eV": -1.84, "lower_mark_eV": -5.0, "upper_mark_eV": -0.4}, "Co 3d": {"electrons_per_atom": 8.0, "centre_eV": -2.46, "lower_mark_eV": -4.8, "upper_mark_eV": -0.8}, "Si 3p": {"electrons_per_atom": 2.8, "centre_eV": -5.24, "lower_mark_eV": -10.0, "upper_mark_eV": -2.0}}, "states_at_the_fermi_level_per_eV_per_atom": 0.068, "mean_states_per_eV_per_atom_in_ranges_from_the_fermi_level": {"−1.5 to 0 eV": 0.86, "−0.3 to 0 eV": 0.41, "0 to 0.3 eV": 0.078, "0 to 1.5 eV": 0.35}, "shares_at_the_fermi_level_percent": {"Mn 3d": 41, "Co 3d": 40, "Si 3p": 12, "the rest": 6}, "states_at_the_fermi_level_per_eV_per_atom_of_its_element": {"Mn 3d": 0.23, "Co 3d": 0.073, "Si 3p": 0.017}}, "structure": {"cell": {"a": 6.261, "c": 7.632}, "sites": [["Mn", "3a", 0, 0, 0], ["Co", "9b", 0.0193, 0.7644, 0.4811], ["Si", "3a", 0, 0, 0.7048], ["Si", "9b", 0.1087, 0.3958, 0.9099]], "relaxed_in": "r²SCAN", "starting_structure": "a calculated one from the Open Quantum Materials Database"}, "ground_state": {"method": "r²SCAN", "program": "our DFT code", "energy_above_hull_meV_per_atom": 32, "magnetic_order": "ferromagnetic"}, "notes_on_the_results": {"notes": ["Within 1.5 eV of the Fermi level the density of states, per eV and atom and averaged over about 0.1 eV, is highest (1.26) at −1.15 eV. Within 1.5 eV of the Fermi level it is lowest (0.048) at +0.05 eV."]}, "run_times": {"this_property": ["Our DFT code, r²SCAN single point with density of states (8 atoms, 8×8×8 k-mesh, 15×15×15 k-mesh for the density of states, spin-polarised): 79 s on 16 vCPUs (AMD EPYC)."]}}